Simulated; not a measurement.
{"formula": "Ca3Cu2Zn2As4", "space_group": "P-3m1", "property": "quasiparticle band gap", "method": {"name": "G₀W₀ from HSE06 with the DFT code's correction for the incomplete basis, without phonons or spin–orbit coupling, but for the values that name the coupling", "program": "The DFT code, with the basis correction from", "known_error": "In our tests on 40 compounds of Cu, G₀W₀ from HSE06 with the basis correction and the self-energy's diagonal alone missed 27 measured band gaps by 0.2 eV on average (by 5% in the median) and by 0.9 at worst, and was too wide in 20 and too narrow in 7. It lay from 0.15 eV above to 0.96 eV above the 13 measured optical gaps, which excitons can lower, and differed from them by 14% in the median. Spin–orbit coupling was included in 1 of those tests."}, "notes": ["For the gap with spin–orbit coupling, each band edge is moved as the coupling moves it in r²SCAN."], "structure": {"cell": {"a": 4.155, "c": 14.911}, "sites": [["Ca", "1a", 0, 0, 0], ["Ca", "2c", 0, 0, 0.2661], ["Cu", "2d", "1/3", "2/3", 0.1347], ["Zn", "2d", "1/3", "2/3", 0.5616], ["As", "2d", "1/3", "2/3", 0.3876], ["As", "2d", "1/3", "2/3", 0.8669]], "relaxed_in": "r²SCAN", "starting_structure": "a calculated one from the Open Quantum Materials Database"}, "values": {"band_gap_eV": 0.94, "gap_type": "direct", "valence_top_at": "Γ", "conduction_bottom_at": "Γ", "least_direct_gap_eV": 0.94, "numerical_error_eV": 0.25, "quasiparticle_weight_at_valence_top": 0.78, "quasiparticle_weight_at_conduction_bottom": 0.8, "gap_between_the_same_states_in_HSE06_eV": 0.68, "gap_between_the_same_states_with_bare_exchange_eV": 6.2, "band_gap_with_spin_orbit_eV": 0.9, "least_direct_gap_with_spin_orbit_eV": 0.9}, "ground_state": {"method": "r²SCAN", "program": "dft", "energy_above_hull_meV_per_atom": 0, "band_gap_eV": 0.21, "magnetic_order": "none"}, "notes_on_the_results": {"notes": ["On 72 k-points, with the screening and the empty bands cut off at 100 eV, G₀W₀'s gap is an unconverged 0.70 eV between the final edge states. Extrapolating the mesh, from 36 and 72 points, changes that by +0.02 eV. The DFT code's own correction for the incomplete basis, taken from two further runs on that finer mesh, one without it and one with it and with the program's own choice of bands and screening cutoff, changes it by +0.22 eV. The numerical error is about ±0.25 eV, mostly from the basis. The basis's share of that error isn't measured for this crystal, but is taken as 40% of the correction, and at least 0.25 eV.", "The compact d levels of Cu and Zn converge very slowly with the basis in GW, so where they form a band edge, the gap rests on the DFT code's correction for that basis, and may be off by a few tenths of an eV. Its accuracy isn't established for Zn, where the error may be larger.", "With the coupling, r²SCAN's least direct gap is 0.17 eV. Its bands are taken not to be inverted, since the states on the gap's two sides don't exchange their weights on the elements.", "As is usual, this G₀W₀ takes only the self-energy's diagonal, and linearises the quasiparticle equation. The weights Z are from the runs without the basis correction.", "The DFT code gives the quasiparticle levels and their correction for the basis, and our own scripts extrapolate them in k-points and interpolate them onto a denser mesh of k-points."]}, "run_times": {"this_property": ["G₀W₀@HSE06 quasiparticle energies with their ground state (11 atoms, 36 k-points, 582 bands, 100 eV screening cutoff): 34 s on 16 vCPUs (Intel Xeon).", "G₀W₀@HSE06 quasiparticle energies with their ground state (11 atoms, 72 k-points, 582 bands, 100 eV screening cutoff): 40 s on 60 vCPUs (Intel Xeon).", "r²SCAN single point with band energies, 2 runs (11 atoms): 16 s (98 k-points, bands at 9 k-points) and 19 s (144 k-points, bands at 13 k-points) on 4 vCPUs (Intel Xeon).", "G₀W₀@HSE06 quasiparticle energies without the basis correction, with their ground state (11 atoms, 72 k-points, 582 bands, 100 eV screening cutoff): 5.7 min on 4 vCPUs (Intel Xeon).", "G₀W₀@HSE06 quasiparticle energies with the basis correction, with their ground state (11 atoms, 72 k-points, 382 bands, 100 eV screening cutoff): 5.0 min on 4 vCPUs (Intel Xeon).", "r²SCAN+SOC single point with band energies, 2 runs (11 atoms, 98 k-points): 9 s (with a search for the band edges over many further k-points) and 18 s (bands at 9 k-points) on 16 vCPUs.", "Together these used 1.7 vCPU-hours."]}}